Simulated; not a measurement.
{"material": "amorphous Ti₀.₇Al₀.₃O₁.₈₅ on Si", "family": "amorphous insulators on silicon, germanium and other cubic channels", "design": {"channel": "Si", "host": "Ti", "guest": "Al", "share": 0.3, "nitrogen": 0}, "what": "one periodic stack of amorphous Ti₀.₇Al₀.₃O₁.₈₅ and Si(001), with two interfaces", "formula": "Al12Ti28O90Si88", "method": "A stack is periodic, with two abrupt interfaces on Si(001), and has no native oxide, interlayer, hydrogen or fixed charge. The insulator has just enough extra anions to take the electrons of the faces' cut bonds. The insulator was melted and quenched between the faces by the learned potential PET-MAD, with every mass set to 25 u, under restraints that keep the channel whole, its back bonds free of anions, the anions apart and the film unpolarised. Then r²SCAN relaxed it for up to about eight steps at one k-point, with the channel's inner planes held, and lined up the two sides by the potentials at their atoms. The insulator's edges are medians over 6 cells of the glass alone, which PET-MAD quenched and r²SCAN relaxed. They are from PBE0 with 1/ε∞ of exact exchange, in one snapshot of PET-MAD's zero-point and 300 K vibrations. The channel's edges are HSE06's at r²SCAN's lattice, with the valence edge raised as spin–orbit coupling raises r²SCAN's. The code is our DFT code, but for the channel's lattice and spin–orbit shift and the glass's ε∞, which are VASP's.", "check_against_measurements": {"summary": "This method failed its check, against internal photoemission from one group on 12 channels and photoemission from seven groups on silicon. Between channels, a change in the insulator's conduction edge over the channel's valence edge was 0.68 eV off (root mean square), where 0.5 was allowed and predicting no change gives 0.70. A change of insulator was 0.69 eV off for electrons, against 0.64, and 0.87 for holes, against 0.92. Without silica, both were about twice as far off as predicting no change. Against internal photoemission, the conduction edges of insulators other than silica lay 0.5 eV too low on silicon, on average, and 0.5 eV too high on germanium. Barriers for holes were 0.7 eV too high on average, and Al₂O₃'s and HfO₂'s on silicon 0.9 to 2.3 eV too high. Nine of the alloy channels weren't compared, SiGe among them. The channel's gap, which the barrier for electrons subtracts, is unchecked, as are the density, the permittivity and the bonds.", "properties": {}}, "caveats": ["The potential feels no long-range field, and it sets where the ions near the interface end up, and so the interface's dipole. Melting eight pairs again in r²SCAN moved their mean barriers by up to 0.7 eV, and the standard errors leave that out.", "A stack has a gap if r²SCAN gives it over 0.3 eV at its one k-point. The others are averaged in, and the mean is unsound if they are the majority.", "By our own rule, a cell is partly crystallised if its cations' strongest Bragg peak is over half a perfect crystal's. Glassy ones have 0.15 to 0.4 of it, and some lie between.", "The hybrid's gaps of these glasses can miss those of real films by about 2 eV either way. Silica's is 9.9 eV against a measured 8.9 (Afanas'ev and Stesmans, 2000)."], "against_photoemission": "This very pair wasn't compared. In the check's TiO₂ on Si, the barrier for holes is 1.13 eV above one group's measured value. This design may miss by another amount.", "this_stack": {"electron_barrier_ev": 0.646, "hole_barrier_ev": 3.528, "r2scan_gap_at_one_k_point_ev": 0.869}, "mean_of_all_stacks": {"electron_barrier_ev": null, "hole_barrier_ev": null, "percent_with_a_gap": 20.0}, "partly_crystallised": false, "strongest_bragg_peak_of_the_cations": 0.259, "mean_atom_of_the_channel_faces": {"bonds_to_insulator_anions": 2.0, "bonds_to_insulator_cations": 0.0, "bonds_along_the_face": 0.0, "share_with_under_four_bonds": 0.0}, "largest_force_left_ev_angstrom": 0.051, "quench_ps": 14.1, "structure_from_learned_potential": {"lattice_angstrom": [[10.88, 0.0, 0.0], [0.0, 10.88, 0.0], [0.0, 0.0, 31.073]], "sites_fractional": [["Si", 0.0314, 0.0268, 0.4393], ["Si", 0.2325, 0.2385, 0.4394], ["Si", 0.9779, 0.4784, 0.4328], ["Si", 0.2712, 0.7791, 0.4368], ["Si", 0.4836, 0.9768, 0.4369], ["Si", 0.7686, 0.2787, 0.4369], ["Si", 0.5258, 0.5382, 0.4376], ["Si", 0.7349, 0.7412, 0.4396], ["Si", 0.1271, 0.374, 0.3928], ["Si", 0.3783, 0.1296, 0.3967], ["Si", 0.1292, 0.8837, 0.3935], ["Si", 0.3774, 0.6336, 0.394], ["Si", 0.6251, 0.3851, 0.3948], ["Si", 0.8767, 0.1269, 0.397], ["Si", 0.6267, 0.8751, 0.3933], ["Si", 0.8746, 0.6318, 0.3945], ["Si", 0.9998, 0.2486, 0.3502], ["Si", 0.2554, 0.0062, 0.3501], ["Si", 0.0028, 0.754, 0.3511], ["Si", 0.253, 0.503, 0.351], ["Si", 0.502, 0.2537, 0.3519], ["Si", 0.753, 0.0028, 0.3515], ["Si", 0.5023, 0.7525, 0.349], ["Si", 0.7519, 0.5047, 0.3499], ["Si", 0.125, 0.125, 0.3064], ["Si", 0.375, 0.375, 0.3064], ["Si", 0.125, 0.625, 0.3064], ["Si", 0.375, 0.875, 0.3064], ["Si", 0.625, 0.125, 0.3064], ["Si", 0.875, 0.375, 0.3064], ["Si", 0.625, 0.625, 0.3064], ["Si", 0.875, 0.875, 0.3064], ["Si", 0.0, 0.0, 0.2626], ["Si", 0.25, 0.25, 0.2626], ["Si", 0.0, 0.5, 0.2626], ["Si", 0.25, 0.75, 0.2626], ["Si", 0.5, 0.0, 0.2626], ["Si", 0.75, 0.25, 0.2626], ["Si", 0.5, 0.5, 0.2626], ["Si", 0.75, 0.75, 0.2626], ["Si", 0.125, 0.375, 0.2188], ["Si", 0.375, 0.125, 0.2188], ["Si", 0.125, 0.875, 0.2188], ["Si", 0.375, 0.625, 0.2188], ["Si", 0.625, 0.375, 0.2188], ["Si", 0.875, 0.125, 0.2188], ["Si", 0.625, 0.875, 0.2188], ["Si", 0.875, 0.625, 0.2188], ["Si", 0.0, 0.25, 0.1751], ["Si", 0.25, 0.0, 0.1751], ["Si", 0.0, 0.75, 0.1751], ["Si", 0.25, 0.5, 0.1751], ["Si", 0.5, 0.25, 0.1751], ["Si", 0.75, 0.0, 0.1751], ["Si", 0.5, 0.75, 0.1751], ["Si", 0.75, 0.5, 0.1751], ["Si", 0.125, 0.125, 0.1313], ["Si", 0.375, 0.375, 0.1313], ["Si", 0.125, 0.625, 0.1313], ["Si", 0.375, 0.875, 0.1313], ["Si", 0.625, 0.125, 0.1313], ["Si", 0.875, 0.375, 0.1313], ["Si", 0.625, 0.625, 0.1313], ["Si", 0.875, 0.875, 0.1313], ["Si", 0.997, 0.0034, 0.0866], ["Si", 0.2493, 0.249, 0.0854], ["Si", 0.0061, 0.4909, 0.0885], ["Si", 0.2502, 0.749, 0.0888], ["Si", 0.4992, 0.9982, 0.0884], ["Si", 0.7476, 0.2527, 0.0855], ["Si", 0.4998, 0.4998, 0.085], ["Si", 0.7456, 0.7503, 0.0878], ["Si", 0.1185, 0.3632, 0.0391], ["Si", 0.3794, 0.1236, 0.0436], ["Si", 0.124, 0.8734, 0.0465], ["Si", 0.3668, 0.6232, 0.0429], ["Si", 0.6245, 0.3779, 0.0386], ["Si", 0.8697, 0.1229, 0.0408], ["Si", 0.6089, 0.8633, 0.0436], ["Si", 0.8761, 0.6187, 0.0503], ["Si", 0.9648, 0.2659, 0.9922], ["Si", 0.2651, 0.9794, 0.0041], ["Si", 0.0111, 0.7284, 0.0074], ["Si", 0.2187, 0.5204, 0.0006], ["Si", 0.522, 0.2238, 0.9968], ["Si", 0.7186, 0.0062, 0.0041], ["Si", 0.4591, 0.7639, 0.9944], ["Si", 0.7773, 0.4929, 0.9999], ["O", 0.596, 0.3171, 0.879], ["O", 0.1158, 0.3194, 0.6356], ["O", 0.4498, 0.9646, 0.7937], ["O", 0.8344, 0.3999, 0.7418], ["O", 0.7993, 0.0016, 0.7616], ["O", 0.7987, 0.0368, 0.5363], ["Al", 0.227, 0.4279, 0.76], ["O", 0.2123, 0.568, 0.6466], ["O", 0.1918, 0.0465, 0.9655], ["O", 0.4193, 0.6548, 0.6963], ["Ti", 0.9413, 0.8941, 0.6486], ["O", 0.9447, 0.4817, 0.6615], ["O", 0.0844, 0.9182, 0.6718], ["O", 0.9918, 0.7406, 0.5365], ["O", 0.1887, 0.3375, 0.8039], ["O", 0.6453, 0.539, 0.7594], ["O", 0.3767, 0.8785, 0.4518], ["O", 0.892, 0.6653, 0.891], ["O", 0.6586, 0.9868, 0.8439], ["Al", 0.8647, 0.6233, 0.676], ["O", 0.4671, 0.2386, 0.6475], ["O", 0.3284, 0.9007, 0.7211], ["O", 0.2837, 0.3055, 0.4825], ["O", 0.8271, 0.0458, 0.648], ["Ti", 0.6565, 0.6452, 0.8045], ["O", 0.2631, 0.3656, 0.7072], ["O", 0.4923, 0.7061, 0.9482], ["Al", 0.9093, 0.2227, 0.8895], ["O", 0.9965, 0.2078, 0.9442], ["Ti", 0.874, 0.8181, 0.753], ["O", 0.4011, 0.1734, 0.7443], ["Al", 0.9453, 0.5098, 0.7556], ["O", 0.6732, 0.8044, 0.8987], ["O", 0.9317, 0.7797, 0.9672], ["Ti", 0.4719, 0.8699, 0.745], ["O", 0.517, 0.7202, 0.7709], ["O", 0.2315, 0.5337, 0.5374], ["O", 0.8284, 0.2124, 0.8312], ["O", 0.7676, 0.7632, 0.7966], ["O", 0.4648, 0.2703, 0.9517], ["Ti", 0.1238, 0.4501, 0.671], ["O", 0.8043, 0.1023, 0.902], ["O", 0.3622, 0.3891, 0.8637], ["O", 0.8728, 0.2531, 0.5851], ["O", 0.0454, 0.0843, 0.6041], ["O", 0.979, 0.5335, 0.8095], ["Ti", 0.3503, 0.6745, 0.6431], ["O", 0.5581, 0.0195, 0.4797], ["Al", 0.245, 0.9398, 0.6749], ["Ti", 0.6555, 0.1076, 0.5156], ["Al", 0.9051, 0.6868, 0.5827], ["O", 0.2543, 0.1087, 0.6678], ["O", 0.9411, 0.7194, 0.6379], ["Al", 0.3499, 0.0981, 0.7903], ["O", 0.9928, 0.9628, 0.4851], ["O", 0.4387, 0.3769, 0.5619], ["Ti", 0.887, 0.4113, 0.6062], ["O", 0.9059, 0.8978, 0.5851], ["Ti", 0.1454, 0.1117, 0.9141], ["O", 0.8762, 0.3778, 0.4488], ["Ti", 0.1116, 0.6289, 0.5144], ["Ti", 0.8023, 0.0488, 0.8194], ["Ti", 0.7163, 0.3482, 0.8415], ["Al", 0.4915, 0.9964, 0.8504], ["Ti", 0.6482, 0.5998, 0.6123], ["O", 0.1015, 0.4744, 0.8823], ["O", 0.8369, 0.8666, 0.6965], ["Al", 0.1707, 0.1717, 0.6213], ["O", 0.4799, 0.6305, 0.6093], ["Ti", 0.6819, 0.9976, 0.9081], ["O", 0.7515, 0.517, 0.8348], ["Ti", 0.802, 0.7312, 0.9336], ["Ti", 0.1848, 0.3333, 0.8608], ["Ti", 0.443, 0.2298, 0.59], ["Ti", 0.8847, 0.0899, 0.5936], ["Ti", 0.4496, 0.2461, 0.8928], ["O", 0.0944, 0.4875, 0.7336], ["O", 0.8692, 0.3814, 0.9832], ["O", 0.7066, 0.2331, 0.4816], ["O", 0.6333, 0.3095, 0.7924], ["O", 0.1709, 0.9774, 0.8791], ["O", 0.5353, 0.6208, 0.851], ["O", 0.6969, 0.1921, 0.712], ["O", 0.4115, 0.141, 0.8412], ["O", 0.1617, 0.7371, 0.9179], ["O", 0.7081, 0.6277, 0.665], ["O", 0.9535, 0.5299, 0.5734], ["Al", 0.2016, 0.5816, 0.9103], ["O", 0.8593, 0.3763, 0.8854], ["O", 0.8993, 0.6511, 0.7304], ["O", 0.7274, 0.4478, 0.606], ["O", 0.2647, 0.2206, 0.9037], ["O", 0.106, 0.6196, 0.9931], ["O", 0.305, 0.8313, 0.6378], ["O", 0.2037, 0.7258, 0.4796], ["O", 0.5907, 0.9474, 0.7115], ["O", 0.5647, 0.1445, 0.561], ["O", 0.7447, 0.9257, 0.9604], ["O", 0.2906, 0.1763, 0.5837], ["Ti", 0.0987, 0.9443, 0.8137], ["O", 0.5195, 0.4048, 0.7136], ["Ti", 0.2486, 0.8137, 0.8775], ["O", 0.457, 0.4972, 0.4814], ["Ti", 0.8914, 0.8857, 0.5216], ["O", 0.7897, 0.8087, 0.4826], ["O", 0.131, 0.1332, 0.4525], ["O", 0.0204, 0.8666, 0.7665], ["O", 0.633, 0.6359, 0.4524], ["O", 0.2628, 0.4946, 0.9521], ["Ti", 0.3479, 0.4268, 0.5176], ["Al", 0.3962, 0.534, 0.8393], ["Al", 0.5225, 0.7358, 0.8939], ["O", 0.0377, 0.5338, 0.4764], ["O", 0.7468, 0.5925, 0.9612], ["O", 0.3086, 0.6319, 0.871], ["O", 0.1953, 0.0585, 0.7913], ["O", 0.36, 0.5131, 0.7811], ["O", 0.0611, 0.2096, 0.8683], ["O", 0.5311, 0.0692, 0.9044], ["Ti", 0.7324, 0.0324, 0.7056], ["O", 0.1825, 0.8026, 0.8253], ["O", 0.4258, 0.8574, 0.8745], ["Ti", 0.677, 0.3481, 0.7383], ["O", 0.6285, 0.1186, 0.9864], ["Ti", 0.9225, 0.5231, 0.8623], ["Ti", 0.364, 0.2329, 0.694], ["Ti", 0.4838, 0.555, 0.7371], ["O", 0.3627, 0.8779, 0.9848], ["O", 0.9396, 0.9797, 0.8363], ["O", 0.7442, 0.6904, 0.5776]]}, "structure_after_r2scan": {"lattice_angstrom": [[10.88, 0.0, 0.0], [0.0, 10.88, 0.0], [0.0, 0.0, 31.073]], "sites_fractional": [["Si", 0.0267, 0.0267, 0.4378], ["Si", 0.2261, 0.2362, 0.438], ["Si", 0.9733, 0.474, 0.4322], ["Si", 0.2691, 0.7789, 0.4352], ["Si", 0.4796, 0.974, 0.4357], ["Si", 0.765, 0.2773, 0.4373], ["Si", 0.5236, 0.5337, 0.4382], ["Si", 0.7292, 0.7375, 0.4391], ["Si", 0.1225, 0.3723, 0.3919], ["Si", 0.3757, 0.1291, 0.3968], ["Si", 0.1256, 0.8825, 0.3931], ["Si", 0.3748, 0.6294, 0.3947], ["Si", 0.6225, 0.3831, 0.395], ["Si", 0.8718, 0.1261, 0.3969], ["Si", 0.6236, 0.8729, 0.3929], ["Si", 0.8719, 0.63, 0.395], ["Si", 0.9969, 0.2462, 0.3496], ["Si", 0.2535, 0.005, 0.35], ["Si", 0.0004, 0.7517, 0.3509], ["Si", 0.2509, 0.501, 0.3507], ["Si", 0.5004, 0.2521, 0.3516], ["Si", 0.7507, 0.0005, 0.3511], ["Si", 0.4994, 0.749, 0.349], ["Si", 0.75, 0.503, 0.35], ["Si", 0.125, 0.125, 0.3064], ["Si", 0.375, 0.375, 0.3064], ["Si", 0.125, 0.625, 0.3064], ["Si", 0.375, 0.875, 0.3064], ["Si", 0.625, 0.125, 0.3064], ["Si", 0.875, 0.375, 0.3064], ["Si", 0.625, 0.625, 0.3064], ["Si", 0.875, 0.875, 0.3064], ["Si", 0.0, 0.0, 0.2626], ["Si", 0.25, 0.25, 0.2626], ["Si", 0.0, 0.5, 0.2626], ["Si", 0.25, 0.75, 0.2626], ["Si", 0.5, 0.0, 0.2626], ["Si", 0.75, 0.25, 0.2626], ["Si", 0.5, 0.5, 0.2626], ["Si", 0.75, 0.75, 0.2626], ["Si", 0.125, 0.375, 0.2188], ["Si", 0.375, 0.125, 0.2188], ["Si", 0.125, 0.875, 0.2188], ["Si", 0.375, 0.625, 0.2188], ["Si", 0.625, 0.375, 0.2188], ["Si", 0.875, 0.125, 0.2188], ["Si", 0.625, 0.875, 0.2188], ["Si", 0.875, 0.625, 0.2188], ["Si", 0.0, 0.25, 0.1751], ["Si", 0.25, 0.0, 0.1751], ["Si", 0.0, 0.75, 0.1751], ["Si", 0.25, 0.5, 0.1751], ["Si", 0.5, 0.25, 0.1751], ["Si", 0.75, 0.0, 0.1751], ["Si", 0.5, 0.75, 0.1751], ["Si", 0.75, 0.5, 0.1751], ["Si", 0.125, 0.125, 0.1313], ["Si", 0.375, 0.375, 0.1313], ["Si", 0.125, 0.625, 0.1313], ["Si", 0.375, 0.875, 0.1313], ["Si", 0.625, 0.125, 0.1313], ["Si", 0.875, 0.375, 0.1313], ["Si", 0.625, 0.625, 0.1313], ["Si", 0.875, 0.875, 0.1313], ["Si", 0.9998, 0.002, 0.0869], ["Si", 0.2511, 0.2484, 0.0859], ["Si", 0.0075, 0.4905, 0.0886], ["Si", 0.2523, 0.7483, 0.0888], ["Si", 0.5008, 0.9974, 0.0885], ["Si", 0.7508, 0.2515, 0.0855], ["Si", 0.5014, 0.5, 0.0852], ["Si", 0.7475, 0.7489, 0.0882], ["Si", 0.1243, 0.3657, 0.0394], ["Si", 0.383, 0.1257, 0.0439], ["Si", 0.1281, 0.8744, 0.0462], ["Si", 0.3723, 0.6256, 0.0425], ["Si", 0.6295, 0.3808, 0.039], ["Si", 0.8765, 0.1236, 0.0406], ["Si", 0.6136, 0.8634, 0.044], ["Si", 0.8795, 0.6199, 0.0503], ["Si", 0.974, 0.2682, 0.9934], ["Si", 0.2726, 0.9795, 0.005], ["Si", 0.0169, 0.728, 0.008], ["Si", 0.2241, 0.5233, 0.001], ["Si", 0.529, 0.2256, 0.9986], ["Si", 0.7237, 0.0076, 0.0057], ["Si", 0.4676, 0.7671, 0.995], ["Si", 0.7849, 0.4922, 0.0001], ["O", 0.6153, 0.3247, 0.8786], ["O", 0.1419, 0.2948, 0.6431], ["O", 0.4706, 0.9681, 0.7951], ["O", 0.8656, 0.4153, 0.7396], ["O", 0.8201, 0.0036, 0.7589], ["O", 0.7855, 0.0315, 0.5379], ["Al", 0.2522, 0.4324, 0.7606], ["O", 0.2373, 0.5489, 0.6448], ["O", 0.2032, 0.0498, 0.9657], ["O", 0.4387, 0.6422, 0.6955], ["Ti", 0.9825, 0.8857, 0.6447], ["O", 0.9733, 0.4747, 0.6579], ["O", 0.1199, 0.8643, 0.6715], ["O", 0.9899, 0.739, 0.534], ["O", 0.21, 0.3419, 0.8039], ["O", 0.6743, 0.5476, 0.7611], ["O", 0.3738, 0.8767, 0.4517], ["O", 0.9144, 0.6655, 0.8919], ["O", 0.6809, 0.9919, 0.8437], ["Al", 0.893, 0.6154, 0.6719], ["O", 0.4548, 0.2288, 0.6471], ["O", 0.3521, 0.8845, 0.7232], ["O", 0.273, 0.3043, 0.4819], ["O", 0.7759, 0.0658, 0.6398], ["Ti", 0.6855, 0.6536, 0.8052], ["O", 0.2848, 0.3596, 0.7101], ["O", 0.5061, 0.7126, 0.9485], ["Al", 0.9283, 0.2269, 0.8905], ["O", 0.0147, 0.2154, 0.9451], ["Ti", 0.8996, 0.8311, 0.7483], ["O", 0.4194, 0.1658, 0.7424], ["Al", 0.9735, 0.5275, 0.7541], ["O", 0.6926, 0.805, 0.8977], ["O", 0.9387, 0.7833, 0.9677], ["Ti", 0.4978, 0.8748, 0.7467], ["O", 0.5453, 0.726, 0.7695], ["O", 0.234, 0.5367, 0.5361], ["O", 0.8443, 0.2115, 0.833], ["O", 0.7984, 0.7686, 0.7923], ["O", 0.4802, 0.2728, 0.9518], ["Ti", 0.1485, 0.4381, 0.6723], ["O", 0.8229, 0.1099, 0.9061], ["O", 0.3814, 0.3952, 0.8649], ["O", 0.92, 0.239, 0.5839], ["O", 0.0268, 0.0552, 0.627], ["O", 0.0016, 0.5535, 0.8081], ["Ti", 0.3761, 0.6542, 0.6417], ["O", 0.554, 0.0155, 0.4791], ["Al", 0.273, 0.9104, 0.6757], ["Ti", 0.6456, 0.1055, 0.5152], ["Al", 0.9148, 0.6687, 0.5781], ["O", 0.2571, 0.0776, 0.6718], ["O", 0.9546, 0.7132, 0.6313], ["Al", 0.3708, 0.1009, 0.7908], ["O", 0.9837, 0.9645, 0.4839], ["O", 0.4072, 0.3571, 0.5641], ["Ti", 0.9155, 0.398, 0.6035], ["O", 0.9181, 0.9076, 0.583], ["Ti", 0.1624, 0.117, 0.9146], ["O", 0.8723, 0.3757, 0.4506], ["Ti", 0.1118, 0.6268, 0.5121], ["Ti", 0.8221, 0.0503, 0.8166], ["Ti", 0.7383, 0.3539, 0.8424], ["Al", 0.5134, 0.0026, 0.851], ["Ti", 0.6707, 0.5781, 0.6119], ["O", 0.1247, 0.4791, 0.8809], ["O", 0.8726, 0.8967, 0.6906], ["Al", 0.1638, 0.1404, 0.628], ["O", 0.5029, 0.603, 0.6087], ["Ti", 0.7038, 0.0023, 0.9087], ["O", 0.7749, 0.5244, 0.8352], ["Ti", 0.8151, 0.7281, 0.9335], ["Ti", 0.2062, 0.3371, 0.861], ["Ti", 0.4212, 0.2091, 0.5897], ["Ti", 0.8709, 0.0798, 0.5943], ["Ti", 0.4694, 0.2501, 0.8935], ["O", 0.1221, 0.4947, 0.7331], ["O", 0.8764, 0.3812, 0.9829], ["O", 0.7011, 0.2316, 0.4823], ["O", 0.6623, 0.3199, 0.7917], ["O", 0.1902, 0.982, 0.879], ["O", 0.5573, 0.6275, 0.8506], ["O", 0.7254, 0.2, 0.714], ["O", 0.4331, 0.1469, 0.8409], ["O", 0.1811, 0.7407, 0.9176], ["O", 0.7347, 0.6132, 0.6634], ["O", 0.9739, 0.5182, 0.5693], ["Al", 0.2228, 0.5854, 0.9103], ["O", 0.8833, 0.3816, 0.8838], ["O", 0.93, 0.6634, 0.7243], ["O", 0.7553, 0.4285, 0.6048], ["O", 0.2846, 0.2228, 0.9036], ["O", 0.1098, 0.6196, 0.9917], ["O", 0.3423, 0.8137, 0.637], ["O", 0.2003, 0.7268, 0.4783], ["O", 0.6096, 0.9532, 0.7106], ["O", 0.5512, 0.1405, 0.5603], ["O", 0.7502, 0.9288, 0.9614], ["O", 0.2743, 0.1368, 0.5869], ["Ti", 0.119, 0.9491, 0.8151], ["O", 0.5593, 0.4166, 0.7125], ["Ti", 0.2684, 0.8202, 0.8784], ["O", 0.4611, 0.4849, 0.4828], ["Ti", 0.8861, 0.8851, 0.5203], ["O", 0.7835, 0.8061, 0.4825], ["O", 0.1262, 0.1312, 0.4525], ["O", 0.0427, 0.8744, 0.7659], ["O", 0.6284, 0.6332, 0.4536], ["O", 0.275, 0.4973, 0.9531], ["Ti", 0.3412, 0.4218, 0.5165], ["Al", 0.4193, 0.5387, 0.84], ["Al", 0.5401, 0.7402, 0.8942], ["O", 0.0394, 0.5281, 0.4752], ["O", 0.7566, 0.5896, 0.96], ["O", 0.3326, 0.6376, 0.872], ["O", 0.216, 0.0623, 0.7922], ["O", 0.3865, 0.515, 0.7817], ["O", 0.0799, 0.2143, 0.8689], ["O", 0.5528, 0.0763, 0.9041], ["Ti", 0.7467, 0.0411, 0.7013], ["O", 0.2023, 0.8072, 0.8258], ["O", 0.446, 0.8645, 0.875], ["Ti", 0.709, 0.3582, 0.7377], ["O", 0.6332, 0.1195, 0.9885], ["Ti", 0.9461, 0.5298, 0.861], ["Ti", 0.3567, 0.2116, 0.6934], ["Ti", 0.5123, 0.5573, 0.738], ["O", 0.3696, 0.8794, 0.9845], ["O", 0.9586, 0.9853, 0.8368], ["O", 0.7552, 0.6719, 0.5754]]}, "definitions": "The barrier for holes is the channel's valence edge less the insulator's, and that for electrons is the insulator's conduction edge less the channel's. By our own rule, the glass's valence edge passes over one filled level for every 20 anions, which in oxides usually puts it 0.2 to 0.7 eV under the highest, and with nitrogen can put it further. Its conduction edge passes over up to as many empty levels that are spread over fewer than ten atoms.", "notes_on_the_results": {"why_null": "Most of this design's stacks have no gap, so charge can cross their interfaces and pin the line-up. The mean barriers are left null, as are those of each stack with no gap."}, "run_times": ["r²SCAN and HSE06 on the channel's crystal in our DFT code (8 atoms): 26 s on 16 vCPUs (Intel Xeon).", "melt, quench and vibrations of the glass with PET-MAD, 6 runs (114 atoms): 1,011 to 3,259 s each on 4 vCPUs (AMD EPYC, Intel Xeon).", "r²SCAN relaxation of the glass in our DFT code, 6 runs (114 atoms): 155 to 1,145 s each on 16 vCPUs (AMD EPYC, Intel Xeon).", "levels of the glass in our DFT code, once with HSE06 and twice with dielectric-dependent PBE0, 6 runs (114 atoms): 428 to 789 s each on 16 vCPUs (AMD EPYC, Intel Xeon).", "melt and quench of the insulator on the channel with PET-MAD, 10 runs (218 atoms): 627 to 1,210 s each on 16 vCPUs (AMD EPYC, Intel Xeon).", "r²SCAN relaxation of the stack in our DFT code, 10 runs (218 atoms): 109 to 394 s each on 16 vCPUs (AMD EPYC, Intel Xeon)."]}